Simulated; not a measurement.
{"reaction": "[MoOF(OH)₂(H₂O)₂] + HF ⇌ [MoOF₂(OH)(H₂O)₂] + H₂O", "what": "Exchange of hydroxide, oxide or water for HF, to give Mo(V) with 2 × fluoride, at a net charge of 0", "ligand": {"name": "fluoride", "as_a_neutral_molecule": "HF", "SMILES_without_its_movable_protons,_and_with_its_donors_numbered": "[F-:1]"}, "about": "An equilibrium in water at 25 °C and infinite dilution, of the sort that decides what wet etches, cleans and polishes dissolve and keep in solution. A complex here has one central atom, and is given in its lowest form found, with whatever number of bound waters that has. Ions and ligands are crossed to fill series, so many of these species would really precipitate, polymerise or react further, or form too slowly to be seen, and none of that is considered.", "series": ["Exchange of hydroxide, oxide or water for HF, to give M(V) with 2 × fluoride, at a net charge of 0", "Exchange of hydroxide, oxide or water for L, with a charge of 0, to give Mo(V) with 2 × L, at a net charge of 0", "Exchange of hydroxide, oxide or water for HF, to give Mo(V) with n × fluoride, at a net charge of 0", "Exchange of hydroxide, oxide or water for HF, to give Mo(V) with 2 × fluoride, at a net charge of q"], "method": {"solvent": "There are two models of the water, both inside a continuum. The fuller one gives each solute 12 explicit outer waters, beyond any that are bound to its centre. The other has no outer waters. The continuum has no hydrogen bonds, and hydrates small or highly charged ions too weakly, so without outer waters a reaction that neutralises charge is often too favourable by many powers of ten.", "structures": "The learned potential OrbMol-v2, with a cheap continuum and corrections from DFT, searched the number of bound waters, the donors, the protons' places, the shape and the conformation. The lowest forms were then relaxed in B3LYP-D4 by PySCF, in C-PCM water with SMD's radii, with def2-SVP on H to F, def2-TZVP on heavier atoms (less the main groups' f functions), and diffuse functions on N, chalcogens and halogens. They were ranked by their free energy in ωB97M-V, the main method, less 8 kJ/mol for each bound water, which is our estimate of its gain from outer waters. The lowest was given outer waters, as were any close second and any likely form with one or two more bound waters, which may last only among outer ones. The lowest of those was then taken, by that method and the potential's vibrations, or by DFT's own where those were in doubt. It's used in every method. The model with no outer waters uses the form from which that cluster was begun, which needn't be its own lowest. Except under its clusters, a species is described below as it is with no outer waters.", "outer_waters": "The learned potential searched about 250 arrangements of the outer waters on that form, and B3LYP-D4 relaxed the whole of the likeliest cluster in which the solute keeps its protons and ligands. Its vibrations are from one-sided differences of DFT's forces, less the potential's estimate of their anharmonic error. A solute X has the chemical potential of X(H₂O)₁₂, less that of (H₂O)₁₂ at a twelfth of the liquid's concentration. One minimum so stands for the liquid's many arrangements. Bound waters may come off as it relaxes, which leaves more than 12 outer ones, and those further ones are subtracted at water's own chemical potential. The solute's conformation isn't searched again among the waters, so it may keep an inner hydrogen bond that they would really open. A free ligand, or an ion with only water's ligands, usually has the mean of two or three independent searches. Any CCSD(T) value with outer waters is ωB97M-V's, plus what CCSD(T) changes in the reaction without them, in which each proton is for this counted as H₃O⁺ less H₂O. There is none if a species has another form among the waters.", "free_energies": "All methods share the terms for nuclear motion: a rigid rotor with B3LYP-D4's unscaled harmonic vibrations, from differences of its forces, with Grimme's free-rotor entropy for modes under about 100 cm⁻¹. Small imaginary wavenumbers, which waters' nearly free turns often give, count as real. The terms include the spin's multiplicity and the symmetry number, which for a complex and its clusters is that of its donors on the nearest ideal polyhedron, halved if it's chiral and its ligand isn't. A linear complex has the whole molecule's, if that is larger. Other forms, conformers and orbital degeneracy aren't counted. Solutes are at 1 mol/L, and water is the pure liquid.", "stand_ins": "So it searched again, with a closed-shell element standing in for the centre, for the outer waters of [MoOF(OH)₂(H₂O)₂], and for the outer waters of [MoOF₂(OH)(H₂O)₂]. DFT relaxed both results with the real element, and the second was taken if it was clearly lower or a new form.", "energies": "Final energies are single points by PySCF, in the def2-TZVPD basis with density fitting, in SMD's continuum of water at 25 °C, with SMD18's radii for Br and I and at least 2 Å for each metal. Elements past Kr have def2's scalar-relativistic core potentials, and there is no other relativity, no spin–orbit coupling and no counterpoise correction. The second continuum is C-PCM, with 1.2 times the van der Waals radii (1.32 Å for H, and at least 2.4 Å for metals) and no surface tensions. The values in a vacuum are on the same structures. There most ions with two or more negative charges don't bind their last electrons, which only the basis holds in. Open shells are unrestricted. Several fillings of the centre's open shell were tried where its levels lie close.", "water": "With outer waters, a water molecule's chemical potential is the step from (H₂O)₁₂ to (H₂O)₁₃, by the means of about 16 searches of each. Without them, it's that of one molecule in the continuum, at 55.34 mol/L.", "properties": "Charges, spins and Wiberg's bond orders are of ωB97M-V's orbitals in SMD, in intrinsic atomic orbitals that are built on the free atoms' Hartree–Fock orbitals. The frontier levels are that calculation's too, where the lowest empty one is often a diffuse state, and the dipole is about the centre of mass.", "tests": "Of 464 species that were searched again with twice the starts, 13 came out over 14 kJ/mol lower with outer waters, which is 2.5 powers of ten in a constant, and 13 as much higher. The largest fall was 25 kJ/mol. Of 925 searches of outer waters on ions that had several, 1 ended over 25 kJ/mol above their middle one, or the lower of two. Such a stray is left out, but wouldn't be noticed in a complex with a ligand, which nearly always has only one. In 189 reactions with no outer waters, ωB97M-V/def2-QZVPPD was 2.9 kJ/mol from the main method on average (4.2% of their free energies' mean size). In 189 reactions with no outer waters, ωB97M-V by Psi4 was 0.9 kJ/mol from the main method on average (1.3% of their free energies' mean size).", "runs": "The runs below include those on rival forms, whose warnings needn't apply to the forms that are used."}, "doubts": ["Some of these results are doubtful; see the notes after them."], "results": [{"model": "with 12 outer waters", "equation": "[MoOF(OH)₂(H₂O)₂] + HF ⇌ [MoOF₂(OH)(H₂O)₂] + H₂O", "known_error": "We found too few measured constants of this sort to check it. As a rough guide, this is the check of our binding constants. Against 553 binding constants that were measured, or follow from measured constants, ωB97M-V's values with 12 outer waters were 2.5 powers of ten off on average (50% of their mean size), with a mean error of +1.8.", "scatter": "Independent searches of one solute's outer waters scatter by about 6 kJ/mol, which here is a standard deviation of about 1.5 in the value.", "log₁₀ K of exchange": {"ωB97M-V": 3.3, "PBE0-D3(BJ)": 2.4, "r²SCAN-D4": 2.0}, "agreement": "The 3 methods agree in sign, and span 1.3, or 39% of ωB97M-V's value. They share the structures and the model of the water, whose errors aren't in that spread."}, {"model": "with no outer waters", "equation": "[MoOF(OH)₂(H₂O)₂] + HF ⇌ [MoOF₂(OH)(H₂O)₂] + H₂O", "known_error": "We found too few measured constants of this sort to check it. As a rough guide, this is the check of our binding constants. Against 553 binding constants that were measured, or follow from measured constants, ωB97M-V's values with no outer waters were 9.3 powers of ten off on average (185% of their mean size), with a mean error of +9.3.", "log₁₀ K of exchange": {"ωB97M-V": 5.7, "PBE0-D3(BJ)": 5.1, "r²SCAN-D4": 5.6, "LC-ωPBE-D3(BJ)": 6.1}, "agreement": "The 4 methods agree in sign, and span 1.0, or 18% of ωB97M-V's value. They share the structures and the model of the water, whose errors aren't in that spread.", "in_another_continuum": {"ωB97M-V in C-PCM": 4.9}}], "free_energy's_parts_kJ_per_mol": {"ωB97M-V energy in a vacuum": -10.4, "ωB97M-V SMD solvation": -33.4, "B3LYP-D4 nuclear motion, with spin and symmetry": 11.2, "total with no outer waters": -32.7, "ωB97M-V change to the model with outer waters": 13.9, "total with 12 outer waters": -18.8}, "species": [{"species": "[MoOF(OH)₂(H₂O)₂]", "spin": "doublet", "spins_tried": ["doublet"], "ωB97M-V_⟨S²⟩": 0.756, "coordination_number": 6, "shape": "distorted octahedral", "opposite_each_other": ["F and OH", "H₂O and O", "H₂O and OH"], "bonds_to_the_centre": [{"donor": "F", "B3LYP-D4_lengths_Å": [1.97], "ωB97M-V_bond_orders": [0.52]}, {"donor": "O", "B3LYP-D4_lengths_Å": [1.686], "ωB97M-V_bond_orders": [1.86]}, {"donor": "OH", "B3LYP-D4_lengths_Å": [1.93, 1.943], "ωB97M-V_bond_orders": [0.77, 0.73]}, {"donor": "H₂O", "B3LYP-D4_lengths_Å": [2.208, 2.416], "ωB97M-V_bond_orders": [0.27, 0.16]}], "ωB97M-V_charges_e": {"Mo": 1.83, "F": -0.63, "OH, on average": -0.46, "H₂O, on average": 0.14, "O": -0.58}, "ωB97M-V_spin_on_the_centre": 0.97, "most_positive_proton": {"on": "O", "ωB97M-V_charge_e": 0.444, "B3LYP-D4_bond_length_Å": 0.973}, "ωB97M-V_levels_eV": {"highest filled": -8.904, "lowest empty": 0.16}, "ωB97M-V_dipole_D": 11.26, "ωB97M-V_SMD_solvation_energy_kJ_per_mol": -158.9, "B3LYP-D4_zero_point_energy_kJ_per_mol": 211.9, "symmetry_number": 0.5, "searched": {"relaxations by the learned potential": 132, "constitutions ranked by DFT": 8, "forms that DFT began to relax": 7}, "other_forms": [{"form": "[MoOF(OH)₂(H₂O)]", "spin": "doublet", "shape": "trigonal bipyramidal", "donors": {"F": 1, "O": 1, "OH": 2, "H₂O": 1}, "free_energy_above_it_with_no_outer_waters_kJ_per_mol": {"ωB97M-V": 7.3, "PBE0-D3(BJ)": 3.2, "r²SCAN-D4": 10.3, "LC-ωPBE-D3(BJ)": 4.4}}], "its_clusters_with_outer_waters": [{"hydrogen_bonds_given_to_the_outer_waters": 6, "hydrogen_bonds_taken_from_them": 4, "ωB97M-V_charge_on_them_e": 0.17, "B3LYP-D4_bonds_to_the_centre_Å": {"F": [1.987], "O": [1.685], "OH": [1.934, 1.981], "H₂O": [2.127, 2.416]}, "ωB97M-V_chemical_potential_less_that_with_no_outer_waters_kJ_per_mol": -16.6}]}, {"species": "HF", "spin": "singlet", "most_positive_proton": {"on": "F", "ωB97M-V_charge_e": 0.511, "B3LYP-D4_bond_length_Å": 0.936}, "ωB97M-V_most_negative_donor's_charge_e": -0.51, "ωB97M-V_levels_eV": {"highest filled": -14.327, "lowest empty": 2.126}, "ωB97M-V_dipole_D": 2.17, "ωB97M-V_SMD_solvation_energy_kJ_per_mol": -17.9, "B3LYP-D4_zero_point_energy_kJ_per_mol": 23.4, "symmetry_number": 1, "searched": {"relaxations by the learned potential": 88, "constitutions ranked by DFT": 1, "forms that DFT began to relax": 1}, "its_clusters_with_outer_waters": [{"hydrogen_bonds_given_to_the_outer_waters": 1, "hydrogen_bonds_taken_from_them": 2, "ωB97M-V_charge_on_them_e": 0.17, "ωB97M-V_chemical_potential_less_that_with_no_outer_waters_kJ_per_mol": -12.1}, {"hydrogen_bonds_given_to_the_outer_waters": 1, "hydrogen_bonds_taken_from_them": 1, "ωB97M-V_charge_on_them_e": 0.16, "ωB97M-V_chemical_potential_less_that_with_no_outer_waters_kJ_per_mol": -9.1}, {"hydrogen_bonds_given_to_the_outer_waters": 1, "hydrogen_bonds_taken_from_them": 2, "ωB97M-V_charge_on_them_e": 0.17, "ωB97M-V_chemical_potential_less_that_with_no_outer_waters_kJ_per_mol": -8.6}]}, {"species": "[MoOF₂(OH)(H₂O)₂]", "spin": "doublet", "spins_tried": ["doublet"], "ωB97M-V_⟨S²⟩": 0.756, "coordination_number": 6, "shape": "distorted octahedral", "opposite_each_other": ["F and H₂O", "F and OH", "H₂O and O"], "bonds_to_the_centre": [{"donor": "F", "B3LYP-D4_lengths_Å": [1.927, 1.963], "ωB97M-V_bond_orders": [0.6, 0.53]}, {"donor": "O", "B3LYP-D4_lengths_Å": [1.676], "ωB97M-V_bond_orders": [1.93]}, {"donor": "OH", "B3LYP-D4_lengths_Å": [1.941], "ωB97M-V_bond_orders": [0.74]}, {"donor": "H₂O", "B3LYP-D4_lengths_Å": [2.151, 2.391], "ωB97M-V_bond_orders": [0.33, 0.17]}], "ωB97M-V_charges_e": {"Mo": 1.88, "F, on average": -0.6, "H₂O, on average": 0.16, "OH": -0.46, "O": -0.54}, "ωB97M-V_spin_on_the_centre": 0.95, "most_positive_proton": {"on": "O", "ωB97M-V_charge_e": 0.451, "B3LYP-D4_bond_length_Å": 0.974}, "ωB97M-V_levels_eV": {"highest filled": -9.011, "lowest empty": 0.071}, "ωB97M-V_dipole_D": 14.89, "ωB97M-V_SMD_solvation_energy_kJ_per_mol": -179.5, "B3LYP-D4_zero_point_energy_kJ_per_mol": 183.5, "symmetry_number": 0.5, "searched": {"relaxations by the learned potential": 132, "constitutions ranked by DFT": 6, "forms that DFT began to relax": 7}, "other_forms": [{"form": "[MoOF₂(OH)(H₂O)]", "spin": "doublet", "shape": "trigonal bipyramidal", "donors": {"F": 2, "O": 1, "OH": 1, "H₂O": 1}, "free_energy_above_it_with_no_outer_waters_kJ_per_mol": {"ωB97M-V": 1.7, "PBE0-D3(BJ)": -3.9, "r²SCAN-D4": 2.5, "LC-ωPBE-D3(BJ)": -1.8}}], "B3LYP-D4_harmonic_wavenumbers_cm⁻¹": "112i 110 130 150 153 186 195 224 241 244 255 279 293 359 372 450 515 548 556 604 705 964 999 1569 1621 3712 3755 3758 3784 3835", "B3LYP-D4_atoms_Å": "Mo 0.000 0.000 0.000; F -0.399 -1.339 1.327; F 1.700 0.358 0.914; O 0.863 1.049 -1.668; O 1.537 -1.655 -0.785; O -1.132 -0.995 -1.222; O -0.944 1.287 0.513; H 2.478 -1.416 -0.778; H -1.137 -0.725 -2.155; H 0.669 0.742 -2.571; H 1.817 1.241 -1.634; H 1.365 -2.031 -1.663", "its_clusters_with_outer_waters": [{"hydrogen_bonds_given_to_the_outer_waters": 5, "hydrogen_bonds_taken_from_them": 4, "ωB97M-V_charge_on_them_e": 0.23, "B3LYP-D4_bonds_to_the_centre_Å": {"F": [1.941, 1.998], "O": [1.686], "OH": [1.941], "H₂O": [2.083, 2.341]}, "ωB97M-V_chemical_potential_less_that_with_no_outer_waters_kJ_per_mol": -21.7}], "the_first_cluster's_B3LYP-D4_atoms_Å": "Mo 0.000 0.000 0.000; F 0.110 -1.395 1.345; F 1.949 0.334 0.285; O 0.185 1.007 -1.814; O 0.989 -1.688 -1.286; O -1.612 -0.865 -0.648; O -0.605 1.287 0.906; H 1.971 -1.709 -1.452; H -2.230 -0.337 -1.209; H -0.506 0.858 -2.527; H 1.079 1.065 -2.305; H 0.574 -1.739 -2.183; O -4.590 -3.697 -1.616; H -3.603 -3.615 -1.675; H -4.757 -4.154 -0.778; O 2.358 1.152 -3.204; H 3.111 1.085 -2.574; H 2.376 0.309 -3.714; O -5.630 -1.164 -1.599; H -5.275 -2.090 -1.610; H -6.289 -1.137 -2.309; O 3.581 -1.884 -2.017; H 3.979 -1.028 -1.750; H 3.320 -1.758 -2.954; O -1.919 -3.264 -1.865; H -1.251 -3.846 -1.440; H -1.817 -2.408 -1.373; O -3.570 0.579 -1.974; H -3.571 1.260 -1.262; H -4.349 -0.016 -1.833; O -1.578 0.529 -3.723; H -2.428 0.585 -3.211; H -1.640 1.169 -4.449; O -0.308 -1.937 -3.725; H -0.802 -1.090 -3.810; H -0.922 -2.543 -3.251; O -3.163 2.428 0.033; H -2.328 2.092 0.411; H -3.790 2.419 0.772; O 2.302 -1.341 -4.447; H 2.499 -1.489 -5.384; H 1.386 -1.666 -4.302; O 4.150 0.704 -1.153; H 3.424 0.667 -0.490; H 4.874 1.207 -0.750; O 0.315 -4.307 -0.525; H 0.891 -4.908 -1.022; H 0.655 -3.406 -0.728"}], "notes_on_the_results": {"doubts": ["[MoOF₂(OH)(H₂O)₂]: It has an imaginary wavenumber of 112i cm⁻¹, which was counted as real, so it may not be a minimum."]}, "run_times": ["a search by a learned potential (OrbMol-v2, with a cheap continuum), with single points and forces by B3LYP-D4 in C-PCM water in PySCF, 2 runs (12 to 13 atoms): 148 to 156 s each on 8 vCPUs (AMD EPYC, Intel Xeon).", "relaxation of the likeliest forms by B3LYP-D4 in C-PCM water, in PySCF, 3 runs (12 to 13 atoms): 94 to 439 s each on 8 vCPUs (AMD EPYC, Intel Xeon).", "a search by a learned potential (OrbMol-v2, with a cheap continuum), with single points by B3LYP-D4 in C-PCM water in PySCF, 2 runs (2 to 3 atoms): 18 to 21 s each on 8 vCPUs (AMD EPYC).", "relaxation of the likeliest forms by B3LYP-D4 in C-PCM water, in PySCF, 2 runs (2 to 3 atoms): 16 to 17 s each on 4 vCPUs (AMD EPYC).", "vibrations by B3LYP-D4 in C-PCM water, in PySCF, 4 runs (2 to 10 atoms): 5 to 188 s each on 4 vCPUs (AMD EPYC).", "def2-TZVPD single points in PySCF, in four functionals in SMD water, and in ωB97M-V also in C-PCM and a vacuum, 6 runs (2 to 13 atoms): 9 to 397 s each on 4 vCPUs (AMD EPYC).", "vibrations by B3LYP-D4 in C-PCM water, in PySCF, 2 runs (12 to 13 atoms): 110 to 182 s each on 16 vCPUs (AMD EPYC).", "a search of outer waters by a learned potential (OrbMol-v2, with a cheap continuum), 5 runs (38 to 49 atoms): 374 to 1,025 s each on 32 vCPUs (AMD EPYC, Intel Xeon).", "relaxation with outer waters by B3LYP-D4 in C-PCM water, in PySCF, 7 runs (38 to 49 atoms): 313 to 1,186 s each on 16 vCPUs (AMD EPYC, Intel Xeon).", "a search of outer waters by a learned potential (OrbMol-v2, with a cheap continuum), with a closed-shell stand-in for the centre, 2 runs (48 to 49 atoms): 1,176 to 1,229 s each on 32 vCPUs (AMD EPYC).", "vibrations with outer waters by B3LYP-D4 in C-PCM water, in PySCF, 8 runs (38 to 49 atoms): 856 to 1,985 s each on 32 vCPUs (AMD EPYC).", "def2-TZVPD single points in PySCF, in three functionals in SMD water, 2 runs (48 to 49 atoms): 1,106 to 1,266 s each on 16 vCPUs (AMD EPYC).", "def2-TZVPD single points in PySCF, in three functionals in SMD water, 3 runs (38 atoms): 551 to 857 s each on 8 vCPUs (AMD EPYC, Intel Xeon)."]}